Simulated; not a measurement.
{"formula": "AgZnAsO4", "space_group": "I-4", "property": "lattice thermal conductivity", "of": {"temperature_K": 600}, "method": {"name": "the phonons' Boltzmann equation with three-phonon, four-phonon and isotope scattering, and wave-like tunnelling between branches, on forces from r²SCAN", "program": "The DFT code, phono3py 4.13 and FourPhonon 1.3, with our own scripts for the force constants", "known_error": "In our tests near 300 K, some in PBEsol, crystals that were too anharmonic for this method or had imaginary modes came out at 0.3 to 4 times the measured value."}, "notes": ["The crystal is taken as perfectly ordered, and any mixing of its elements on one kind of site, as in a solid solution, would usually lower the conductivity, and greatly if their masses differ widely.", "Wavevectors q are in the reciprocal axes of the conventional cell.", "The remaining notes are on the crystal's structure and ground state.", "r²SCAN puts Cu's and Ag's filled d levels too high, so such a compound's gap is typically 0.8 to 1.5 eV too narrow, and can close."], "caution": "Some of these results are doubtful; see the notes after them.", "structure": {"cell": {"a": 5.048, "c": 8.002}, "sites": [["Ag", "2a", 0, 0, 0], ["Zn", "2c", 0, 0.5, 0.25], ["As", "2b", 0, 0, 0.5], ["O", "8g", 0.1661, 0.2216, 0.3805]], "relaxed_in": "r²SCAN", "starting_structure": "a calculated one from the Alexandria database"}, "values": {"conductivity_W_per_m_K": null}, "ground_state": {"method": "r²SCAN", "program": "dft", "energy_above_hull_meV_per_atom": 19, "magnetic_order": "none"}, "notes_on_the_results": {"notes": ["The conductivity isn't settled, since at 600 K the calculated widths of its phonons are on average 19.5% of their frequencies, counting none as over 100%, and we trust this perturbation theory only up to 8%. Without four-phonon scattering, whose calculated rates are unsure once they are so high, the mean width would be 10.8%. The fitted force constants give no imaginary phonon.", "The solution itself came to 0.79 W/(m K), as a mean over directions. That and the figures below may be far off, and count as no values. In our tests, crystals that were too anharmonic mostly came out at 0.4 to 0.9 times their measured conductivities, but CuI at 4 times. The force constants were fitted to the forces in 206 randomly displaced supercells, with Born charges found by perturbation theory with r²SCAN.", "By direction, the solution came to 0.86 W/(m K) in the plane of a and b, and 0.65 along c.", "The heat capacity is 2.62 MJ/(m³ K). In displacements as large as classical thermal motion's, the cubic forces are 24% of the harmonic ones. The strongest bonds set that figure, which says little of a loosely held atom. Over all the modes, most of which carry little heat, the phonons' widths are on average 19.5% of their frequencies, and would be 10.8% without four-phonon scattering. Four-phonon collisions make 48% of the scattering of those that carry the heat.", "Half of the heat is carried by phonons below 42 cm⁻¹, and nine tenths below 159, in a spectrum that reaches 864 and whose widest gap runs from 504 to 784. Half is carried by free paths of over 1.3 nm, in modes that hold 1.5% of the heat capacity. Half is carried by phonons that are faster than 1.7 km/s, and half by those that live longer than 0.85 ps. These medians follow whichever modes still carry the heat, so more scattering can raise them.", "By frequency, in steps of 20 cm⁻¹ from zero, the shares of the heat are 25, 23, 15, 10, 7, 6, 2, 2, 4 and 1%, with 5% above 200. By branch, counted from the lowest at each wavevector, the first 6 carry 12, 30, 25, 6, 5 and 11%, and the other 15 together 12%.", "These are the 8 modes with the largest shares of the heat on this mesh of 1,694 wavevectors, each with its number of equivalent wavevectors, its frequency, speed and lifetime, and their joint share: branch 2 at q = (1/11, 0, 0), ×4, 12 cm⁻¹, 2.1 km/s, 21 ps, 5.6%; branch 3 at q = (1/11, 0, 1/7), ×8, 32 cm⁻¹, 3.9 km/s, 3.2 ps, 5.2%; branch 3 at q = (1/11, 0, 0), ×4, 24 cm⁻¹, 3.9 km/s, 4.2 ps, 3.9%; branch 2 at q = (1/11, 0, 1/7), ×8, 19 cm⁻¹, 2.5 km/s, 4.5 ps, 3.0%; branch 3 at q = (0, 0, 1/7), ×2, 17 cm⁻¹, 2.8 km/s, 11 ps, 2.6%; branch 2 at q = (1/11, 1/11, 1/7), ×8, 17 cm⁻¹, 1.9 km/s, 7.2 ps, 2.6%; branch 3 at q = (1/11, 1/11, 0), ×4, 34 cm⁻¹, 3.9 km/s, 2.9 ps, 2.3%; branch 1 at q = (0, 0, 1/7), ×2, 10 cm⁻¹, 1.7 km/s, 16 ps, 2.1%. The modes nearest Γ also stand for the longer waves that the mesh misses, so their shares, and those of the lowest frequencies, depend on the mesh. The four-phonon rates are sampled at random, so the lifetime and share of a mode that is scattered mostly that way can be far off.", "It would be 52% higher without four-phonon scattering, the same with one isotope of each element, and the same by relaxation times. Tunnelling between modes gives 64% of it, or 0.51 W/(m K), which is left out of the shares of the heat above. Our own correction for the longest sound waves, which phono3py's mesh samples poorly, gives 5% of the conductivity. In grains of 100 nm, whose walls scatter every phonon, it is 0.77 W/(m K), or 97% as much. That includes 0.51 W/(m K) of tunnelling, which was calculated again with the walls' scattering added to the modes' widths. Of the heat in those grains, tunnelling aside, half is carried below 46 cm⁻¹ and nine tenths below 164, and the lowest three branches carry 64%. With tunnelling, the conductivity within such a grain is 0.84 W/(m K) along a, 0.84 along b and 0.63 along c. Tunnelling isn't calculated again for the mean values without four-phonon scattering and with one isotope of each element, but is held at 0.51 W/(m K).", "By the fitted force constants, the lowest optical mode at Γ is 53 cm⁻¹, moving the atoms mostly along c, with 65% of its kinetic energy on Ag, 16% on As and 10% on O; and the lowest mode of the waves that double the cell, at q = (1/2, 0, 1/2), is 16 cm⁻¹, moving the atoms mostly along c, with 61% of its kinetic energy on Ag, 15% on Zn, 13% on O and 11% on As. Under 40 cm⁻¹ the fit can be off by tens of cm⁻¹, and can hide a weak instability. A mode can be low because its atoms are heavy, so these shares needn't show which atom is held most loosely.", "At 600 K its phonons are strongly damped. Heat then also shifts their frequencies, which is left out, and can change the value by a third or more.", "A separate calculation of its harmonic spectrum, by frozen waves, found no imaginary mode at its own wavevectors."]}, "run_times": {"this_property": ["Drawing of randomly displaced supercells: 2 s on 4 vCPUs (AMD EPYC).", "r²SCAN single point, 182 runs: from 7 s (21 atoms, 16 k-points) to 29 s (35 atoms, 12 k-points) on 4 vCPUs (AMD EPYC), summing to 48 min.", "r²SCAN single point, 28 runs: from 5 s to 20 s (both of those: 35 atoms, 16 k-points) on 16 vCPUs, summing to 4.7 min.", "r²SCAN DFPT permittivity and Born charges with their ground state (7 atoms, 144 k-points, further k-points of its own for the field's response): 21 s on 16 vCPUs (AMD EPYC).", "phono3py and FourPhonon, phonon Boltzmann transport with three-phonon scattering and randomly sampled four-phonon processes, after a fit of force constants to given forces (7 atoms, 1,694 three-phonon q-points): 4.4 min on 16 vCPUs (AMD EPYC).", "Together these used 5.7 vCPU-hours."]}}